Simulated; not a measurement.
{"formula": "Sr(BF4)2", "space_group": "P-3m1", "property": "spin–orbit splittings at the band edges", "method": {"name": "r²SCAN with spin–orbit coupling", "program": "dft", "known_error": "In our tests on 11 semiconductors with no atom heavier than tellurium, r²SCAN's split-off energies were typically 5% under the measured ones (in Carrier and Wei, arXiv:cond-mat/0403409), while its gaps are usually too narrow, and its spin splittings have had only one test against measurement (Sakano et al., arXiv:1205.3005)."}, "notes": ["The bands, and so the gap, were made self-consistent with spin–orbit coupling, with no atom moved.", "The crystal has an inversion, which with time reversal keeps every level twofold, so no band's spins are split.", "The remaining notes are on the crystal's structure and ground state.", "The gap of a halide in r²SCAN+rVV10 is typically 25 to 35% too narrow, by our tests."], "caution": "The crystal's structure or ground state is in some doubt; see the notes after the results.", "structure": {"cell": {"a": 5.799, "c": 4.705}, "sites": [["Sr", "1a", 0, 0, 0], ["B", "2d", "1/3", "2/3", 0.3863], ["F", "2d", "1/3", "2/3", 0.6772], ["F", "6i", 0.2019, 0.7981, 0.2799]], "relaxed_in": "r²SCAN+rVV10", "starting_structure": "a calculated one from the Alexandria database"}, "values": {"r²SCAN_gap_without_the_coupling_eV": 8.73, "r²SCAN_gap_with_the_coupling_eV": 8.72, "valence_top_at": "A", "conduction_bottom_at": "Γ", "valence_spin_splitting_meV": 0, "valence_spin_splitting_coefficient_α_eV_Å": 0, "conduction_spin_splitting_meV": 0, "conduction_spin_splitting_coefficient_α_eV_Å": 0}, "ground_state": {"method": "r²SCAN+rVV10", "program": "dft", "energy_above_hull_meV_per_atom": 42, "magnetic_order": "none"}, "notes_on_the_results": {"notes": ["Without the coupling, neither edge is a threefold level that lies clear of the other bands, so no split-off energy is given.", "The remaining notes are on the crystal's structure and ground state.", "The crystal's relaxation moved far from the starting structure.", "The crystal lies 42 meV per atom above another structure of this formula, one built by analogy with a form of BaB₂F₈, in space group C2/m.", "Another structure of this formula, in space group Pbca, lies 38 meV per atom below the crystal."]}, "run_times": {"this_property": ["r²SCAN single point, 2 runs (11 atoms): 5 s (80 k-points) and 12 s (384 k-points) on 4 vCPUs (AMD EPYC).", "r²SCAN single point with band energies, 2 runs (11 atoms, 80 k-points): 9 s (bands at 12 k-points) and 10 s (bands at 68 k-points) on 4 vCPUs (AMD EPYC).", "r²SCAN+SOC single point with band energies (11 atoms, 80 k-points, with a search for the band edges over many further k-points): 9 s on 16 vCPUs (AMD EPYC).", "Together these used 4.8 vCPU-minutes."]}}